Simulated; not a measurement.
{"material": "amorphous Si₄O₅N₂", "defect": "interstitial Cu", "method": "These results are calculated by density functional theory, in the hybrid HSE06 unless a key names another functional. The film is modelled by 6 periodic cells, with no surface, which were chosen from 32 for a low energy, a wide gap and few dangling bonds. First learned NEP potentials quenched them from the melt at about 4 K/ps and a chosen density, with springs against gas molecules, and the learned PET-MAD-S 1.6 annealed those. r²SCAN then aged each by keeping whichever of over 100 local disturbances lowered it, and r²SCAN+rVV10 relaxed it to zero stress. Plain r²SCAN then relaxed its atoms once more. Each site is a random hollow of a cell. The film only relaxes about the defect, and isn't melted or annealed with it, so an impurity that was there during growth may be bonded otherwise. The search can move the defect by a bond or more, and to another place at each charge. Our plane-wave PAW DFT code relaxed each charge at fixed volume and spin, first in r²SCAN (500 eV) from distorted starts and from the neighbouring charges' structures, and then in HSE06 (450 eV) from the best of those, at the k-point (¼, ¼, ¼), with Γ too for the band edges. Spin–orbit coupling and zero-point motion are left out. Charged cells have Kumagai and Oba's correction, and vertical levels that of Gake et al., both in our own code, with the film's dielectric constants from perturbation theory in r²SCAN, at Γ in one to three of its cells.", "known_error": "In our tests, mostly on vacancies, H and main-group guests in oxides and nitrides, a site's thermodynamic level in HSE06 moved by 0.05 eV in VASP at the same structures (root mean square), by 0.2 in a cell four times as large, and by 0.2 with 60% more starts, which moved a mean of six sites by 0.1. Most hardly moved, and a few by 1 eV or more. Those starts moved HSE06's vertical levels by 0.4 eV, and formation energies in both HSE06 and r²SCAN by 0.2, apart from two sites in Si₃N₄. Where we compared them, HSE06's gaps of such cells lay from about 1.5 eV under measured ones (SiO₂ and AlN) to about 1 over (Nb₂O₅), so whether a level near an edge is in a real film's gap isn't settled.", "check_against_measurements": "We found no measured level of an identified defect in an amorphous nitride. In HSE06, eleven vertical levels in amorphous oxides were 0.9 eV from measured absorption, photoemission and detrapping energies (root mean square), which misses our bar of 0.6, though an absorption also has the attraction that these leave out. The error in a change was 1.2 eV, against 2.1 for predicting none. HSE06's thermodynamic levels in two silicate glasses failed against redox potentials in melts: under 80% of pairs were in order, and changes were worse than predicting none. A melt compensates each charge and these cells don't, and the errors follow the defect's charge, by about 1 eV for each unit.", "warnings": ["Some of these results are doubtful; see the notes after them."], "definitions": "A level is the Fermi level at which two relaxed charges are equal in energy, whatever barrier lies between them. A vertical level keeps the atoms of its first charge, and has no attraction between electron and hole. Each method's edges are its own highest filled and lowest empty levels of the same cell with nothing added. They can be tail states, and they and the film's own traps can lie on the miscoordinated atoms that a fast quench leaves. U is the level at which a charge gains an electron less that at which it loses one. It is given only at sites where every carrier is on or beside the defect, and the spin on the Cu changes in both steps with no bond between anions made or broken, so its mean needn't be the difference of the mean levels. A carrier counts as spread if under about half of it lies in a sphere of 15 atoms' volume. So small a cell can't hold a shallow, hydrogen-like state. A state with no unpaired electron is spin-restricted. Each method has its own state of each charge, which is the lowest that it found, except that one with a spread carrier has to be 0.7 eV lower to count, and one with a carrier trapped elsewhere 0.5 eV. Charges that weren't tried can be lower, as the film itself can trap further carriers. A bond is any contact within 0.45 Å of the covalent radii's sum that no third atom bridges at over 80°. Formation energies have the Fermi level at the method's own valence edge, and exchange atoms with fcc Cu. They leave out what the glass itself gained, where undoing the defect shows a gain. If the Cu held all the change, its formal valence would be the charge. An atom's spin or share is that in its Voronoi cell.", "charges_tried": ["+2", "+1", "0", "−1"], "charges_left_out_as_too_large_for_the_cell": ["+3"], "site": "3 of 6", "place_angstrom": [7.8, 1.83, 5.81], "the_host_cells_atoms_by_number_of_bonds_in_r2scan": {"N": {"2": 1, "3": 19}, "O": {"2": 49, "3": 1}, "Si": {"4": 40}}, "structure_before_relaxing_made_from_the_r2scan_host": {"lattice_angstrom": [[11.6, 0.267, -0.137], [0.267, 11.379, 0.111], [-0.137, 0.111, 11.269]], "positions_angstrom": {"N1": [10.66, 8.31, 9.76], "N2": [6.32, 10.65, 8.86], "N3": [9.03, 11.58, 1.66], "N4": [0.38, 2.73, 5.43], "N5": [5.75, 4.04, 0.46], "N6": [9.39, 2.13, 3.01], "N7": [0.46, 5.58, 5.05], "N8": [8.71, 9.1, 3.46], "N9": [8.63, 5.84, 7.69], "N10": [0.14, 0.65, 1.58], "N11": [6.67, 2.21, 2.33], "N12": [10.75, 4.31, 6.97], "N13": [6.75, 9.85, 6.01], "N14": [4.08, 11.04, 10.7], "N15": [3.14, 1.03, 8.37], "N16": [11.04, 7.17, 7.24], "N17": [11.23, 8.55, 4.75], "N18": [7.51, 11.49, 4.0], "N19": [1.23, 5.93, 2.29], "N20": [3.11, 2.29, 5.88], "O21": [8.53, 3.52, 9.01], "O22": [10.58, 6.41, 0.52], "O23": [11.06, 1.41, 7.45], "O24": [10.73, 4.4, 2.2], "O25": [3.9, 9.74, 8.29], "O26": [10.17, 6.84, 2.97], "O27": [8.75, 8.47, 7.62], "O28": [2.94, 11.08, 1.73], "O29": [3.9, 3.63, 8.17], "O30": [2.16, 3.85, 3.79], "O31": [10.66, 10.77, 3.22], "O32": [3.96, 5.94, 7.03], "O33": [4.07, 2.56, 1.99], "O34": [8.33, 3.08, 0.31], "O35": [1.47, 10.13, 3.6], "O36": [3.3, 7.2, 0.8], "O37": [1.34, 1.04, 10.48], "O38": [1.55, 10.59, 7.69], "O39": [4.62, 1.1, 4.02], "O40": [4.81, 9.13, 1.45], "O41": [5.85, 6.69, 0.59], "O42": [3.05, 4.59, 0.67], "O43": [1.83, 1.27, 3.64], "O44": [1.87, 7.54, 6.35], "O45": [5.56, 0.97, 6.52], "O46": [10.76, 10.06, 7.71], "O47": [6.25, 8.66, 4.02], "O48": [3.63, 11.07, 6.06], "O49": [3.56, 2.44, 10.71], "O50": [9.65, 4.41, 4.5], "O51": [1.16, 6.38, 10.83], "O52": [8.02, 4.45, 2.36], "O53": [11.61, 11.2, 5.51], "O54": [8.81, 10.16, 10.03], "O55": [7.75, 1.23, 9.98], "O56": [11.31, 10.87, 10.62], "O57": [6.25, 4.62, 7.84], "O58": [5.22, 0.18, 1.65], "O59": [1.4, 2.96, 7.97], "O60": [4.95, 8.57, 10.26], "O61": [7.26, 5.57, 10.06], "O62": [10.77, 5.58, 9.39], "O63": [6.6, 7.23, 6.44], "O64": [3.04, 6.22, 4.48], "O65": [4.67, 5.67, 9.63], "O66": [4.3, 8.2, 5.75], "O67": [10.1, 9.19, 1.02], "O68": [8.22, 11.56, 7.68], "O69": [10.29, 2.01, 10.48], "O70": [8.93, 7.15, 5.3], "Si71": [2.94, 1.07, 10.08], "Si72": [4.12, 3.39, 0.61], "Si73": [5.16, 1.51, 2.57], "Si74": [10.22, 0.91, 2.2], "Si75": [3.32, 6.95, 5.93], "Si76": [3.11, 10.95, 7.59], "Si77": [11.1, 5.98, 1.97], "Si78": [7.33, 9.91, 4.32], "Si79": [1.48, 0.11, 2.59], "Si80": [4.7, 5.01, 8.13], "Si81": [7.89, 1.13, 2.8], "Si82": [7.65, 4.85, 8.64], "Si83": [8.73, 2.47, 10.25], "Si84": [4.25, 1.02, 5.56], "Si85": [11.66, 11.25, 7.12], "Si86": [5.82, 5.58, 10.8], "Si87": [10.34, 5.67, 7.84], "Si88": [4.74, 7.85, 0.46], "Si89": [5.88, 8.44, 5.6], "Si90": [10.32, 8.54, 8.07], "Si91": [9.41, 10.02, 2.23], "Si92": [8.19, 7.19, 6.76], "Si93": [10.2, 9.68, 10.7], "Si94": [9.71, 7.88, 4.1], "Si95": [9.41, 3.85, 3.0], "Si96": [1.88, 2.52, 4.67], "Si97": [2.24, 5.98, 0.85], "Si98": [0.07, 2.6, 7.14], "Si99": [2.92, 2.53, 7.57], "Si100": [11.06, 4.46, 5.28], "Si101": [11.49, 0.99, 10.96], "Si102": [11.18, 6.78, 10.39], "Si103": [7.14, 3.5, 1.34], "Si104": [1.76, 5.41, 3.88], "Si105": [6.72, 11.09, 7.17], "Si106": [0.36, 7.08, 5.94], "Si107": [4.88, 10.02, 9.55], "Si108": [7.88, 11.23, 9.26], "Si109": [11.73, 10.12, 4.33], "Si110": [4.36, 10.63, 1.11], "Cu111": [7.8, 1.83, 5.81]}}, "gap_in_hse06_ev": 5.06, "gap_in_r2scan_ev": 4.09, "levels": [{"charges": "+2/+1", "above_valence_edge_in_hse06_ev": -0.57, "below_conduction_edge_in_hse06_ev": 5.63, "above_valence_edge_in_r2scan_ev": -0.96, "notes_on_hse06": ["Here it lies below the valence edge, so charge +2 is at best metastable."]}, {"charges": "+1/0", "above_valence_edge_in_hse06_ev": 3.82, "below_conduction_edge_in_hse06_ev": 1.24, "above_valence_edge_in_r2scan_ev": 2.99, "notes_on_hse06": ["Here the spin changes on the atoms beside the Cu, and hardly on the Cu itself."]}, {"charges": "0/−1", "above_valence_edge_in_hse06_ev": 2.45, "below_conduction_edge_in_hse06_ev": 2.61, "above_valence_edge_in_r2scan_ev": 1.8, "notes_on_hse06": ["Here the spin changes on the atoms beside the Cu, and hardly on the Cu itself."]}, {"charges": "+1/−1", "above_valence_edge_in_hse06_ev": 3.14, "below_conduction_edge_in_hse06_ev": 1.93, "above_valence_edge_in_r2scan_ev": 2.39}], "vertical_levels": [{"from_charge": "+2", "to_charge": "+1", "above_valence_edge_in_hse06_ev": 0.43, "below_conduction_edge_in_hse06_ev": 4.64}, {"from_charge": "+1", "to_charge": "+2", "above_valence_edge_in_hse06_ev": -1.61, "below_conduction_edge_in_hse06_ev": 6.68, "notes_on_hse06": ["Here it lies within the valence band."]}, {"from_charge": "0", "to_charge": "+1", "above_valence_edge_in_hse06_ev": 1.98, "below_conduction_edge_in_hse06_ev": 3.08}, {"from_charge": "−1", "to_charge": "0", "above_valence_edge_in_hse06_ev": 0.53, "below_conduction_edge_in_hse06_ev": 4.53}], "states_in_hse06": [{"charge": "+2", "unpaired_electrons": 1, "carriers": "on or beside the defect", "formation_energy_in_r2scan_ev": 1.11, "correction_included_in_hse06_ev": 1.7, "bonds_of_the_added_Cu": "N at 1.87, O at 2.07, O at 2.12 Å", "atoms_with_most_spin": [{"atom": "N18", "spin": 0.5, "from_the_added_atom_angstrom": 1.9, "bonds": "Si at 1.73, Si at 1.75, Cu at 1.87 Å"}, {"atom": "Cu111", "spin": 0.38}], "unpaired_electrons_tried_in_either_method": [1], "starts": {"HSE06": 1, "r²SCAN": 14}, "largest_force_ev_per_angstrom": 0.012, "relaxed_positions_of_atoms_that_moved_over_0.15_angstrom": {"N18": [7.85, 11.51, 4.2], "O28": [2.9, 10.95, 1.82], "O35": [1.41, 10.31, 3.87], "O38": [1.57, 10.69, 7.22], "O39": [4.8, 1.18, 4.08], "O46": [10.88, 10.06, 7.83], "O48": [3.85, 11.08, 6.09], "O53": [11.06, 11.2, 5.55], "Cu111": [8.73, 0.28, 5.56]}}, {"charge": "+1", "unpaired_electrons": 0, "carriers": "on or beside the defect", "lowest_of_the_charges_tried_at_fermi_levels": "below 3.14 eV", "formation_energy_in_r2scan_ev": 0.15, "correction_included_in_hse06_ev": 0.52, "bonds_of_the_added_Cu": "N at 1.91, O at 1.98 Å", "unpaired_electrons_tried_in_either_method": [0, 2], "starts": {"HSE06": 2, "r²SCAN": 16}, "largest_force_ev_per_angstrom": 0.012, "relaxed_positions_of_atoms_that_moved_over_0.15_angstrom": {"N18": [7.73, 11.56, 4.16], "Cu111": [8.28, 0.73, 5.68]}}, {"charge": "0", "unpaired_electrons": 1, "carriers": "on or beside the defect", "formation_energy_in_r2scan_ev": 3.13, "bonds_of_the_added_Cu": "N at 1.90, O at 1.95 Å", "atoms_with_most_spin": [{"atom": "Si78", "spin": 0.48, "from_the_added_atom_angstrom": 2.6, "bonds": "O at 1.69, N at 1.71, N at 1.89, N at 2.04 Å"}], "unpaired_electrons_tried_in_either_method": [1], "starts": {"HSE06": 2, "r²SCAN": 20}, "largest_force_ev_per_angstrom": 0.022, "relaxed_positions_of_atoms_that_moved_over_0.15_angstrom": {"N2": [6.3, 10.73, 9.02], "N8": [8.73, 9.0, 3.24], "N13": [6.4, 10.01, 6.15], "N18": [7.76, 11.49, 4.14], "O39": [4.74, 1.19, 4.13], "O45": [5.46, 1.13, 6.71], "O47": [6.41, 8.71, 4.13], "O58": [5.2, 0.14, 1.8], "O67": [10.25, 9.24, 0.92], "Si78": [7.62, 9.83, 4.52], "Si105": [6.51, 11.14, 7.32], "Cu111": [8.3, 0.48, 5.7]}}, {"charge": "−1", "unpaired_electrons": 0, "carriers": "on or beside the defect", "lowest_of_the_charges_tried_at_fermi_levels": "above 3.14 eV", "formation_energy_in_r2scan_ev": 4.93, "correction_included_in_hse06_ev": 0.06, "bonds_of_the_added_Cu": "O at 2.06, Si at 2.22 Å", "other_minima": [{"uncorrected_energy_over_this_in_hse06_ev": 1.41, "unpaired_electrons": 0}], "unpaired_electrons_tried_in_either_method": [0], "starts": {"HSE06": 2, "r²SCAN": 24}, "largest_force_ev_per_angstrom": 0.006, "relaxed_positions_of_atoms_that_moved_over_0.15_angstrom": {"N1": [10.54, 8.4, 9.9], "N3": [9.5, 11.27, 0.98], "N6": [9.38, 1.98, 2.83], "N8": [8.75, 8.9, 3.53], "N11": [6.64, 2.24, 2.58], "N13": [6.7, 9.92, 5.77], "N18": [7.78, 11.04, 3.12], "O26": [10.23, 6.67, 3.05], "O31": [10.49, 10.76, 3.17], "O34": [8.23, 2.9, 0.31], "O35": [1.33, 10.2, 3.61], "O39": [4.68, 0.93, 3.99], "O47": [6.21, 8.51, 3.93], "O50": [9.71, 4.24, 4.44], "O53": [11.43, 11.21, 5.5], "O54": [8.75, 10.19, 9.9], "O55": [7.66, 1.27, 9.79], "O58": [5.17, 0.29, 1.52], "O67": [9.62, 8.93, 1.08], "O68": [8.11, 11.58, 7.54], "O70": [9.07, 6.99, 5.37], "Si74": [10.16, 0.77, 1.95], "Si78": [7.36, 9.72, 4.1], "Si81": [7.83, 1.32, 3.53], "Si90": [10.29, 8.62, 8.23], "Si91": [9.09, 10.06, 2.23], "Si93": [9.93, 9.97, 11.04], "Si95": [9.5, 3.71, 2.91], "Si103": [7.15, 3.38, 1.43], "Si105": [6.62, 11.03, 7.06], "Si109": [11.57, 10.16, 4.29], "Cu111": [8.06, 1.36, 5.74]}}], "notes_on_the_results": {"warnings": ["HSE06 often shares a hole between two O in silica, as at five of our six sites of Al there, where spin resonance finds it on one."]}}